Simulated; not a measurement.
{"formula": "C12H16CaK2N12O16", "space_group": "C2/m", "property": "point defect", "of": {"defect": "Li on Ca's site"}, "method": {"name": "DD-RSH-CAM supercell at one k-point, with the atoms held where r²SCAN+rVV10 left them after a search in PBEsol, and corrected for its size", "program": "VASP 6.6.1, with our DFT code for the band gap and the permittivities, and pydefect 0.10.1 for the correction", "known_error": "Four deep acceptors' levels were 0.4 to 1.2 eV deeper than measured."}, "notes": ["Charges from +1 to −1 were calculated, in a supercell of 118 atoms whose images lie 10.5 Å apart. There, at one mean-value k-point, away from Γ, VASP relaxed eight defect structures with PBEsol, and then, with r²SCAN+rVV10, the best at each charge that the defect held. A relaxation stops, often at its first step in the second functional, once it is predicted to gain under 4 meV more in the first or 8 meV in the second, and that gain is counted. One that runs out of steps may have up to 50 meV left. The size correction (after Kumagai and Oba) uses a static permittivity of 4.0 to 9.0 by axis.", "Only the nearest neighbours are listed, so longer bonds may be left out.", "In our tests on nine oxides of Zn, Cd or main-group metals, DD-RSH-CAM's gap was always wider than the measured one, by 0.7 eV on average. So this gap may be too wide, and levels may lie nearer one edge or both than is given.", "The remaining notes are on the crystal's structure and ground state.", "The gap in r²SCAN+rVV10 is typically 20 to 30% too narrow, by our tests."], "values": {"host_band_gap_eV": 8.78, "stable_charges": [0, -1], "further_charges_may_be_stable": true, "transition_levels": [{"charges": "0/-1", "above_valence_band_eV": 2.06, "below_conduction_band_eV": 6.72}]}, "structure": {"cell": {"a": 10.487, "b": 16.267, "c": 6.841, "beta": 97.97}, "sites": [["K", "4i", 0.3602, 0, 0.2213], ["Ca", "2a", 0, 0, 0], ["C", "4g", 0, 0.3208, 0], ["C", "4h", 0, 0.3141, 0.5], ["C", "8j", 0.1024, 0.1832, 0.5909], ["C", "8j", 0.1032, 0.1901, 0.0906], ["O", "4g", 0, 0.3962, 0], ["O", "4h", 0, 0.3894, 0.5], ["O", "4i", 0.1058, 0, 0.3318], ["O", "4i", 0.1923, 0, 0.8579], ["O", "8j", 0.1997, 0.1476, 0.676], ["O", "8j", 0.1999, 0.1538, 0.1748], ["N", "4g", 0, 0.1489, 0], ["N", "4h", 0, 0.1414, 0.5], ["N", "8j", 0.1009, 0.2681, 0.59], ["N", "8j", 0.1005, 0.2751, 0.0911], ["H", "8j", 0.0753, 0.0482, 0.398], ["H", "8j", 0.1787, 0.2986, 0.6681], ["H", "8j", 0.1776, 0.306, 0.1687], ["H", "8j", 0.2018, 0.0487, 0.7766]], "relaxed_in": "r²SCAN+rVV10", "starting_structure": "a measured one from the Crystallography Open Database"}, "ground_state": {"method": "r²SCAN+rVV10", "program": "our DFT code", "energy_above_hull_meV_per_atom": 6, "magnetic_order": "none"}, "notes_on_the_results": {"notes": ["VASP then ran DD-RSH-CAM on three of the defect's structures and on the perfect cell, with the atoms held. Those are the states that were stable in r²SCAN or might become so, and the hybrid hasn't tested any other charge. The valence-band top is the perfect cell's highest level, moved by r²SCAN's step from its k-point to the true top, and the gap of 8.8 eV is DD-RSH-CAM's by our DFT code. DD-RSH-CAM's share of exact exchange falls from 100% at short range to 39% at long range, which is the inverse of the crystal's electronic permittivity, and is half way between at 0.3 Å.", "As the Fermi level rises through the gap, the defect's charge goes from 0 to −1. (0/−1) lies 2.06 eV above the valence-band top and 6.72 eV below the conduction-band bottom. No positive state was found to be stable in the gap (but no starting structure put a second hole into the first one's distortion).", "Counting from the valence-band top, the study from r²SCAN+rVV10's energies, in HSE06's gap of 6.2 eV, has (0/−1) at 2.25 eV. That puts (0/−1) 3.95 eV below HSE06's conduction-band bottom. That study's energy at a charge of 0 isn't plain r²SCAN's, whose self-interaction tends to spread a carrier. The trapped hole's energy is taken from its orbital, as calculated in the same structure without that carrier.", "At a charge of −1, it has 4 O at 2.13 to 2.23 Å, 2 N at 2.39 Å and 4 H at 2.65 Å, where Ca had 4 O at 2.36 to 2.38 Å, 2 N at 2.42 Å and 4 H at 2.84 Å. At a charge of 0, with one unpaired electron and 95% of the atoms' spin on two O, it has 4 O at 2.01 to 2.36 Å, 2 N at 2.32 Å and 4 H at 2.48 to 2.83 Å, where Ca had 4 O at 2.36 to 2.38 Å, 2 N at 2.42 Å and 4 H at 2.84 Å, and lies 0.3 Å off the site.", "With self-interaction taken out, the study in r²SCAN traps a hole 2.25 eV from the valence-band top, at a charge of 0. Methods can differ by half an eV or more on such a carrier, even on one structure."]}, "run_times": {"this_property": ["Our DFT code, r²SCAN DFPT permittivity and Born charges with their ground state (59 atoms, 24 k-points, further k-points of its own for the field's response): 26 s on 16 vCPUs (AMD EPYC).", "Our DFT code, RPA@r²SCAN dielectric matrix at one q-point with its ground state (59 atoms, 2 k-points, 2,411 empty bands, 100 eV screening cutoff): 3.8 min on 16 vCPUs (Intel Xeon).", "Our DFT code, DD-RSH-CAM single point (59 atoms, 12 k-points): 1.9 min on 16 vCPUs (AMD EPYC).", "Our DFT code, DD-RSH-CAM's screened stand-in single point with band energies (59 atoms, 12 k-points, bands at 3 k-points): 4.4 min on 16 vCPUs (Intel Xeon).", "Our DFT code, r²SCAN single point, 2 runs (59 atoms): 14 s (24 k-points) and 21 s (80 k-points) on 16 vCPUs (AMD EPYC).", "Our DFT code, r²SCAN single point with band energies, 3 runs (59 atoms): from 17 s (24 k-points, bands at 32 k-points) to 23 s (36 k-points, bands at 4 k-points) on 16 vCPUs, summing to 62 s.", "Our DFT code, HSE06 single point with band energies (59 atoms, 12 k-points, bands at 3 k-points): 5.1 min on 16 vCPUs (Intel Xeon).", "Our DFT code, r²SCAN DFPT Γ-point phonons, permittivity and Born charges with their ground state (59 atoms, 24 k-points, further k-points of its own for the field's response): 4.2 min on 16 vCPUs (Intel Xeon).", "pydefect, finite-size charge corrections, 15 runs: 2 to 5 s each on 4 vCPUs, summing to 44 s.", "Its runs, timed or not, include those on the perfect crystal, and the semilocal search for the defect's structures."]}}